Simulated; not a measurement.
{"material": "amorphous Si₅₄B₄₆ at 2.244 g/cm³", "family": "covalent amorphous films", "design": {"base": "B", "second": "Si", "second_percent": 54, "third": null, "third_percent": 0, "fourth": null, "fourth_percent": 0, "packing": 95}, "nominal_atomic_percent": {"B": 46.0, "Si": 54.0}, "method": "One cell of this glass, which learned potentials quenched from the melt and DFT then relaxed. One cell's values scatter about the glass's. Springs hindered gas molecules from forming while it was hot, and where there is Si they also hinder any O from bonding to C or H. The density is an input. So fast a quench leaves far more dangling bonds than a real film has, and the composition may really crystallise or unmix. VASP then calculated the cells in r²SCAN+rVV10 at one k-point, without spin. A cell counts as relaxed if no force is over 0.15 eV/Å. A learned potential proposes how the ions follow a strain or a field, and directions in which it slides are pinned. That can leave one cell's modulus a fifth too high. The moduli are Voigt's averages, an upper bound. Neighbours are counted within 0.4 Å of the sum of their covalent radii but not across four-membered rings, and their means are over the atoms other than hydrogen. The mean bond length averages each kind of bond's median, and leaves out bonds to hydrogen. The formation energy is from the elements' crystals and molecules, whose runs had their own cutoff and k-meshes, with no correction. The electrons' responses are plain r²SCAN's. The spectrum is of independent electrons on a finer mesh, with the empty bands raised by HSE06's shift. The index is at 633 nm, from ε∞ in a finite field, with that spectrum's dispersion. A defect's absorption can pull a cell's index below √ε∞.", "check_against_measurements": {"summary": "Against measurements on deposited films, at their measured densities, this method's mean error, and its root-mean-square error in a change, were: Young's modulus 15% high and 31% (9 cases, and 4 with no value); index 31% high and 76% (10 cases, and 7 with no value); dielectric constant κ 4% low and 23% (13 cases, and 1 with no value). Over amorphous materials of all sorts, they were 1% high and 2% for 50 bond lengths, and 1% high and 13% for 53 coordination numbers. The index did no better than predicting no change. No formation energy or thermal conductivity was compared.", "properties": {"Young's modulus": {"bar": "missed, with an error in a change of 31%, against a bar of 22% and 143% for predicting no change", "least_change_taken_as_resolved": "37%"}, "dielectric constant κ": {"bar": "missed, with an error in a change of 23%, against a bar of 15% and 40% for predicting no change", "least_change_taken_as_resolved": "27%"}, "mean bond length": {"bar": "missed, with an error in a change of 2.7% among films, against a bar of 2% and 22% for predicting no change", "least_change_taken_as_resolved": "4%"}, "mean coordination number": {"bar": "missed, with an error in a change of 13% (15% among films), against a bar of 10% and 69% for predicting no change", "least_change_taken_as_resolved": "17%"}}, "failed": {"refractive index": "an error in a change of 76%, against a bar of 3.5% and 18% for predicting no change"}}, "atoms_in_the_cell": {"B": 46, "Si": 54}, "density_g_per_cm3": 2.244, "youngs_modulus_gpa": 144.364, "mean_coordination": 4.68, "mean_bond_length_angstrom": 2.067, "formation_energy_ev_per_atom": 0.336, "pressure_gpa": -3.186, "bulk_modulus_gpa": 92.742, "shear_modulus_gpa": 58.185, "failures": [], "structure_from_the_learned_potential": {"cubic_cell_side_angstrom": 11.422, "positions_angstrom": {"B": [[10.298, 5.456, 7.328], [2.757, 4.724, 8.938], [1.407, 0.097, 0.99], [10.881, 6.585, 8.618], [0.105, 6.561, 1.915], [2.454, 3.475, 7.7], [9.711, 6.363, 1.698], [10.257, 11.363, 10.391], [6.248, 4.575, 8.849], [9.973, 3.851, 8.0], [10.607, 8.461, 0.296], [2.096, 5.21, 7.35], [11.296, 0.569, 1.836], [2.882, 10.792, 3.096], [3.409, 7.526, 0.99], [1.344, 1.35, 2.225], [9.289, 7.385, 0.351], [9.9, 1.116, 0.545], [9.711, 5.36, 8.968], [2.87, 0.631, 1.761], [11.056, 2.525, 8.587], [11.333, 8.386, 1.962], [10.401, 7.323, 2.936], [1.359, 2.244, 8.397], [7.896, 1.495, 8.655], [2.172, 7.752, 11.308], [10.431, 9.694, 10.559], [9.538, 8.246, 1.798], [0.611, 10.909, 6.538], [1.418, 9.346, 6.299], [0.799, 2.678, 10.006], [1.56, 4.585, 10.32], [10.799, 6.593, 0.168], [3.312, 9.144, 0.519], [5.569, 3.67, 10.218], [0.536, 6.073, 7.214], [2.578, 10.369, 1.414], [11.142, 5.711, 10.169], [10.406, 10.957, 7.048], [10.781, 11.389, 5.405], [2.401, 3.137, 9.519], [2.375, 8.023, 9.604], [4.142, 1.457, 0.937], [0.682, 7.617, 0.642], [11.365, 9.471, 7.248], [9.59, 0.266, 2.058]], "Si": [[7.276, 3.375, 3.253], [8.658, 9.895, 2.647], [1.467, 6.35, 9.081], [2.702, 5.479, 0.489], [8.311, 4.87, 1.753], [0.427, 7.699, 6.064], [1.31, 10.651, 4.634], [7.425, 9.774, 6.628], [8.811, 6.048, 6.018], [9.3, 9.924, 5.09], [0.8, 10.073, 2.397], [3.964, 2.75, 6.433], [7.141, 2.363, 10.376], [7.052, 9.747, 10.531], [6.58, 10.985, 2.697], [1.576, 5.325, 2.556], [9.963, 7.646, 4.793], [7.321, 7.435, 7.23], [4.577, 5.434, 9.454], [3.678, 3.401, 4.107], [11.37, 2.883, 4.928], [8.249, 1.217, 3.338], [4.711, 0.245, 9.144], [4.08, 2.243, 10.394], [6.373, 6.332, 1.228], [4.698, 9.724, 10.557], [8.801, 10.815, 0.266], [7.716, 5.96, 9.109], [7.036, 11.138, 8.566], [1.508, 3.05, 3.256], [8.478, 2.72, 7.138], [10.696, 8.617, 8.845], [4.343, 7.825, 9.188], [0.383, 0.987, 11.036], [5.139, 9.914, 5.869], [7.383, 4.199, 5.524], [9.84, 0.785, 8.608], [5.533, 4.395, 6.948], [3.716, 5.939, 6.273], [4.056, 0.397, 6.888], [4.957, 4.621, 0.523], [4.655, 9.791, 3.566], [0.419, 3.846, 6.977], [6.031, 0.849, 0.76], [4.642, 7.451, 2.583], [5.084, 2.943, 2.233], [9.544, 1.569, 5.288], [7.533, 7.438, 10.931], [8.99, 3.008, 0.268], [4.978, 7.809, 6.956], [1.897, 0.381, 7.781], [3.461, 5.81, 3.94], [1.773, 9.504, 8.361], [10.453, 3.798, 10.124]]}}, "structure_relaxed_by_dft": {"cubic_cell_side_angstrom": 11.422, "positions_angstrom": {"B": [[10.293, 5.445, 7.279], [2.735, 4.711, 8.939], [1.36, 0.073, 1.112], [10.881, 6.631, 8.573], [0.11, 6.616, 1.93], [2.426, 3.462, 7.683], [9.665, 6.408, 1.702], [10.25, 11.366, 10.274], [6.233, 4.565, 8.846], [9.943, 3.868, 7.989], [10.554, 8.494, 0.268], [2.074, 5.186, 7.334], [11.233, 0.726, 1.753], [3.024, 10.696, 3.16], [3.326, 7.449, 0.955], [1.312, 1.429, 2.166], [9.243, 7.424, 0.372], [9.869, 1.163, 0.509], [9.676, 5.387, 8.94], [2.85, 0.664, 1.767], [11.053, 2.532, 8.571], [11.359, 8.393, 2.018], [10.374, 7.338, 2.933], [1.341, 2.245, 8.413], [7.879, 1.488, 8.626], [2.116, 7.824, 11.277], [10.466, 9.706, 10.532], [9.469, 8.245, 1.841], [0.692, 10.868, 6.587], [1.376, 9.322, 6.232], [0.78, 2.693, 10.036], [1.595, 4.517, 10.349], [10.767, 6.66, 0.135], [3.343, 9.141, 0.606], [5.521, 3.632, 10.207], [0.51, 6.091, 7.185], [2.576, 10.333, 1.538], [11.022, 5.789, 10.132], [10.397, 11.208, 6.614], [0.31, 0.72, 5.629], [2.397, 3.11, 9.534], [2.365, 8.001, 9.596], [4.14, 1.409, 0.902], [0.633, 7.694, 0.629], [11.109, 9.535, 6.98], [9.63, 0.28, 2.07]], "Si": [[7.327, 3.339, 3.262], [8.693, 9.904, 2.718], [1.427, 6.322, 9.066], [2.681, 5.385, 0.526], [8.318, 4.877, 1.773], [0.417, 7.672, 5.989], [1.559, 10.771, 4.653], [7.334, 9.699, 6.733], [8.782, 6.027, 5.989], [9.194, 9.868, 5.277], [0.825, 10.036, 2.597], [3.937, 2.724, 6.416], [7.148, 2.382, 10.329], [7.096, 9.752, 10.576], [6.625, 10.986, 2.721], [1.53, 5.344, 2.575], [9.933, 7.608, 4.779], [7.271, 7.363, 7.235], [4.536, 5.421, 9.498], [3.685, 3.365, 4.074], [0.083, 2.603, 5.051], [8.293, 1.16, 3.411], [4.684, 0.213, 9.134], [4.031, 2.182, 10.383], [6.364, 6.292, 1.2], [4.732, 9.712, 10.634], [8.92, 10.757, 0.296], [7.694, 5.964, 9.132], [7.01, 11.122, 8.609], [1.489, 3.079, 3.268], [8.444, 2.764, 7.133], [10.788, 8.69, 8.782], [4.353, 7.846, 9.196], [0.358, 0.968, 11.056], [5.132, 9.854, 5.868], [7.368, 4.18, 5.506], [9.863, 0.81, 8.507], [5.526, 4.358, 6.931], [3.672, 5.901, 6.256], [4.05, 0.373, 6.852], [4.958, 4.569, 0.516], [4.764, 9.715, 3.543], [0.377, 3.854, 6.997], [6.026, 0.782, 0.732], [4.656, 7.417, 2.536], [5.119, 2.884, 2.234], [9.501, 1.423, 5.448], [7.506, 7.436, 10.926], [8.964, 3.046, 0.23], [4.939, 7.741, 6.943], [1.956, 0.384, 7.884], [3.443, 5.793, 3.925], [1.714, 9.473, 8.266], [10.42, 3.835, 10.084]]}}, "run_times": ["melt and quenches on learned NEPs in LAMMPS, and an anneal on PET-MAD-S 1.6, 6 runs (100 atoms): 3,586 to 6,724 s each on 4 vCPUs (AMD EPYC).", "r²SCAN+rVV10 relaxation in VASP, 6 runs (100 atoms): 343 to 515 s each on 16 vCPUs (AMD EPYC).", "r²SCAN response to a field in VASP (100 atoms): 921 s on 16 vCPUs (Intel Xeon).", "r²SCAN+rVV10 force constants in VASP (100 atoms): 407 s on 16 vCPUs (AMD EPYC).", "r²SCAN+rVV10 elastic constants in VASP, 6 runs (100 atoms): 616 to 1,204 s each on 16 vCPUs (AMD EPYC).", "HSE06 levels in VASP, 4 runs (100 atoms): 63 to 95 s each on 16 vCPUs (AMD EPYC, Intel Xeon).", "r²SCAN optical spectrum in VASP, 4 runs (100 atoms): 217 to 325 s each on 16 vCPUs (AMD EPYC, Intel Xeon).", "r²SCAN response to a field in VASP, with no result, 3 runs: 38 to 53 s each on 16 vCPUs (AMD EPYC, Intel Xeon)."]}